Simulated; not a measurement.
{"formula": "Sr2Ca7Mg2", "space_group": "C2/m", "property": "relaxed structure and formation energy", "method": {"name": "r²SCAN", "program": "dft", "known_error": "On alloys and other crystals with few anions or none in our tests, it missed measured formation enthalpies by 0.05 eV per atom and volumes by 1.5% on average. Its competing phases and elements may have used any of our builds. Put on one zero, their energies agreed within 0.13 meV per atom in nine of ten, but about one magnetic run in fifty ended in another state."}, "notes": ["A learned potential took the relaxation's first steps, and DFT finished it. No distortion of lower symmetry was looked for, except any that an order of spins or orbitals brings, so the crystal may be unstable against one.", "The hull is built from a list of measured and predicted phases of these elements, in the same method. Most of those were relaxed by a learned potential and then loosely by DFT, which in a few left the potential's cell as it was.", "The states at the Fermi level are averaged over about 0.1 eV.", "A label such as Ca1 counts that element's sites, in the structure's order.", "The formation energy is relative to fcc Sr (ferromagnetic in r²SCAN, unlike the real metal; the moments lower that metal by about 8 meV per Sr atom), fcc Ca and hcp Mg.", "Our list of phases has no other structure of this formula, so none was compared."], "values": {"formation_energy_eV_per_atom": 0.053, "energy_above_hull_meV_per_atom": 91, "cohesive_energy_eV_per_atom": 1.91, "band_gap_eV": 0.0, "states_at_fermi_level_per_eV_per_atom": 1.1, "unenhanced_sommerfeld_coefficient_mJ_per_K2_per_mol_of_atoms": 2.59, "density_g_per_cm3": 1.83, "volume_Å3_per_atom": 41.5, "magnetic_order": "none", "dimensions_of_bonding": 3, "is_polar": false, "nearest_neighbours_Å": {"Ca–Mg": 3.39, "Sr–Mg": 3.72, "Ca–Ca": 3.8}, "neighbours": {"Sr": "4 Mg (2 at 3.72 and 2 at 3.77 Å), 6 Ca (2 at 3.87, 2 at 3.95 and 2 at 4.09 Å) and 2 Sr at 4.10 Å", "Ca1": "10 Ca (4 at 3.82, 4 at 3.85 and 2 at 3.87 Å) and 2 Mg at 3.86 Å", "Ca2": "2 Mg at 3.39 and 3.87 Å, 5 Ca (2 at 3.82, 2 at 3.86 and 1 at 3.87 Å) and 4 Sr (2 at 3.95 and 2 at 4.09 Å)", "Ca3": "1 Mg at 3.46 Å, 9 Ca at 3.80 to 4.27 Å and 1 Sr at 3.87 Å", "Mg": "5 Ca at 3.39 to 3.87 Å and 4 Sr (2 at 3.72 and 2 at 3.77 Å)"}, "lowest_mixture_of_other_formulas": [{"formula": "Ca", "share_of_atoms": 0.455}, {"formula": "CaMg2", "space_group": "P6_3/mmc", "share_of_atoms": 0.273, "formation_energy_eV_per_atom": -0.131, "structure_is_from": "the Materials Project"}, {"formula": "Sr2Ca", "space_group": "P-3m1", "share_of_atoms": 0.273, "formation_energy_eV_per_atom": -0.01, "structure_is_from": "our own calculations"}], "energy_above_that_mixture_meV_per_atom": 91}, "structure": {"cell": {"a": 8.092, "b": 10.522, "c": 10.78, "beta": 95.93}, "sites": [["Sr", "4g", 0, 0.2823, 0], ["Ca", "2c", 0, 0, 0.5], ["Ca", "4i", 0.2398, 0, 0.2073], ["Ca", "8j", 0.1162, 0.3153, 0.3556], ["Mg", "4i", 0.18, 0, 0.8462]], "relaxed_in": "r²SCAN", "before_relaxation": {"source": "a calculated one from the Alexandria database", "space_group": "C2/m", "cell": {"a": 8.092, "b": 10.378, "c": 10.744, "beta": 96.71}, "sites": [["Sr", "4g", 0, 0.2824, 0], ["Ca", "2c", 0, 0, 0.5], ["Ca", "4i", 0.239, 0, 0.2064], ["Ca", "8j", 0.114, 0.3148, 0.3566], ["Mg", "4i", 0.1824, 0, 0.8438]]}}, "notes_on_the_results": {"notes": ["Weak moments appear on a coarse mesh of k-points, but not on the finest."]}, "run_times": {"relaxation_and_ground_state": ["The learned potential PET-MAD, first guess at the structure, which DFT may not use (11 atoms): 26 s on 4 vCPUs (Intel Xeon).", "r²SCAN single point, 2 runs (11 atoms): 17 s (96 k-points, light settings) and 32 s (24 k-points, spin-polarised) on 4 vCPUs.", "r²SCAN single point, 2 runs (11 atoms, 96 k-points, spin-polarised, light settings): 16 to 17 s each on 16 vCPUs (AMD EPYC).", "r²SCAN relaxation, 4 runs (11 atoms, spin-polarised): from 78 s (96 k-points, 7 steps) to 2.3 min (216 k-points, 3 steps) on 16 vCPUs (AMD EPYC), summing to 6.9 min.", "r²SCAN single point with band energies (11 atoms, 96 k-points, bands at 168 k-points): 14 s on 16 vCPUs (AMD EPYC).", "Together these used 2.1 vCPU-hours."]}}